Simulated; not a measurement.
{"material": "P6₃/mmc TiSe(10-10) on F-43m BAs(100)", "family": "metals on semiconductors and insulators", "design": {"substrate": "BAs", "film": "TiSe", "fit": 1}, "method": "One abrupt interface between two stoichiometric slabs in vacuum, at 0 K, with the film strained to the substrate. Indices are on the axes of each space group's standard setting. Each crystal was relaxed beforehand in r²SCAN+rVV10 in VASP. The learned potential PET-MAD ranked its faces and endings, and with D3 chose the arrangement, and but for magnetic metals and some other magnets set the film's thinning and inner displacements and each slab's far face, which DFT holds as they are. r²SCAN+rVV10 in our DFT code (PAW, 480 eV, dipole correction) relaxed up to 6 Å on each side of the interface, and the same atoms of each slab alone, for up to three pairs of endings. The values are those of the pair with the highest work of separation less the cost of its two cuts, which is the potential's less what the bare slabs gain in DFT. Band edges are those of the unstrained bulk crystals in HSE06, plus any spin–orbit shift from r²SCAN in VASP, lined up by the atoms' potentials in each slab's middle, and followed to the interface along any field there.", "check_against_measurements": {"summary": "The barriers were compared with published measurements on 249 pairs, whatever face was measured and with a pair's two barriers related by its measured gap, and were 0.45 eV off for electrons and 0.53 for holes (root mean square), with the largest misses on wide gaps. Their differences between two substrates under one metal beat predicting none, though for electrons only narrowly without the gaps of over 5 eV, but those between two metals on one substrate didn't: they were 0.44 eV off against 0.38, though 70% of those measured at 0.2 eV or more had the right sign. The works were compared with those of 62 pairs, mostly from liquid drops on ceramics or glass and then raised by 28% (the median by which the solid metals' calculated surface energies exceed their liquids' measured surface tensions), and were 0.76 J/m² too high on average, most of all on nitrides, SiC and diamond, and their differences were worse than predicting none (1.04 against 0.54 J/m²). The dipole is unchecked. Where two metals' barriers were calculated to differ by 0.65 eV or more, the measured difference was typically a third of that, so a ranking of metals is the calculation's, and may not hold in real contacts. The 25 electron barriers that were calculated at 0.6 eV or less, with 1.5 eV or more for holes, were 0.5 eV too low on average. About a fifth of the library was added after this comparison: most of its magnets, ordered alloys and semimetals, every crystal of over 24 atoms, and those with Pr, Nd or a noble gas. Eleven electron barriers with those metals, seven of them Cr's, were then 0.77 eV off, or 0.43 without Cr on BN, which was 2.2 eV too low. Three more were stopped unfinished.", "properties": {"electron barrier": {"bar": "missed, with an error in a change of substrate of 0.63 eV, against a bar of 0.40 and 1.31 for predicting no change", "least_change_taken_as_resolved": "0.65 eV"}, "hole barrier": {"bar": "missed, with an error in a change of substrate of 0.80 eV, against a bar of 0.40 and 1.71 for predicting no change", "least_change_taken_as_resolved": "0.8 eV"}}, "failed": {"a barrier's change between two metals on one substrate": "an error of 0.44 eV, against a bar of 0.40 and 0.38 for predicting no change", "work of separation": "an error in a change of 1.04 J/m², against a bar of 0.45 and 0.54 for predicting no change"}}, "known_limit": "Against measurements of liquid metals on crystals with a gap, this method's works of separation did worse than predicting no change. They are those of ideal, clean faces, and can be many times the measured ones, above all on diamond, SiC and nitrides. Our DFT code often warns that a k-mesh, which is shifted off Γ, lacks the crystal's symmetry. For 107 bulk crystals with that warning, the HSE06 gaps were within 0.1 eV of VASP's. Its effect on the slabs is untested.", "warnings": ["Nothing tests how far the two crystals would react in time, or whether this interface could be grown. Other faces, endings or oxygen contents can give very different values."], "caution": "Some of these results are doubtful; see the notes after them.", "substrate": {"formula": "BAs", "space_group": "F-43m", "lattice_lengths_A": [4.78, 4.78, 4.78], "face": "(100)", "cells_in_the_ending": 4, "outer_planes_before_relaxing": "As₂, B₄ at 1.2 Å, As₄ at 2.4 Å", "on_the_relaxed_bare_face": "each element's outermost atom lies at a depth of 0.0 Å for As and 1.1 Å for B", "hse06_gap_eV": 1.75, "r2scan_rvv10_gap_without_spin_orbit_coupling_eV": 1.34, "spin_orbit_coupling_included": true, "bare_ionisation_energy_eV": 5.48, "bare_electron_affinity_eV": 3.72}, "film": {"formula": "TiSe", "space_group": "P6_3/mmc", "lattice_lengths_A": [3.415, 3.415, 6.753], "face": "(10-10)", "cells_in_the_ending": 1, "outer_planes_before_relaxing": "Se, Ti₂ at 1.0 Å, Se at 2.0 Å, Se at 3.0 Å", "on_the_relaxed_bare_face": "each element's outermost atom lies at a depth of 0.0 Å for Se and 1.3 Å for Ti", "note": "The lattice lengths are the unstrained crystal's, and the bare levels the strained film's.", "bare_work_function_eV": 3.94}, "fit": "2 cells of TiSe(10-10) on 4 of BAs(100), with [0001] along [011], in 45.7 Å² and 112 atoms; the film is strained by +0.1% and −1.0% in the plane and +0.4% along its normal", "values": {"electron_barrier_eV": 1.68, "hole_barrier_eV": 0.07, "work_of_separation_J_per_m2": 2.95, "shortest_distance_across_A": 2.14, "interface_dipole_eV": -1.46}, "standard_errors": {"electron_barrier_eV": 0.2, "hole_barrier_eV": 0.2, "interface_dipole_eV": 0.2}, "definitions": {"electron_barrier_eV": "The substrate's conduction edge less the Fermi level.", "hole_barrier_eV": "The Fermi level less the substrate's valence edge.", "work_of_separation_J_per_m2": "The energy to part the interface into two relaxed slabs, with the film still strained.", "shortest_distance_across_A": "The shortest distance between an atom of the substrate and one of the film.", "interface_dipole_eV": "How far joining raises the film's levels against the substrate's, from where a common vacuum level puts them.", "standard_errors": "Rough allowances for tied endings, a field in a slab, charge in r²SCAN's bands or a semimetal's gap on the k-mesh. They aren't statistical, and leave out the method's own error."}, "search": ["the learned potential PET-MAD, with D3's dispersion, relaxed 32 placings of 2 pairs of endings, and has a work of separation of 2.92 J/m² for this one", "BAs(100) is made neutral by a partly filled outer plane, and ends, before relaxing and in 4 cells of its face, in As₂, B₄ at 1.2 Å, As₄ at 2.4 Å", "TiSe ends, before relaxing and in one cell of its face, in Se, Ti₂ at 1.0 Å, Se at 2.0 Å, Se at 3.0 Å"], "other_endings": [], "bonding": "shortest distance across 2.14 Å (Se–B, the film's atom first); contacts within 1.17 times their covalent radii and 0.7 Å of both atoms' shortest: Se–B 4.4 per nm² at 2.14 Å, Ti–As 8.8 per nm² at 2.60–2.61 Å", "structure": {"cell_A": [[6.761, 0.0, 0.0], [0.0, 6.761, 0.0], [0.0, 0.0, 50.4]], "symbols": "As As B B B B As As As As B B B B As As As As B B B B As As As As B B B B As As As As B B B B As As As As B B B B As As As As B B B B As As As As B B B B As As As As B B B B As As As As B B B B As As Se Ti Ti Se Se Ti Ti Se Se Ti Ti Se Se Ti Ti Se Se Ti Ti Se Se Ti Ti Se Se Ti Ti Se Se Ti Ti Se", "substrate_atoms": 80, "positions_from_the_learned_potential_A": [[3.38, 2.13, 7.19], [3.38, 4.65, 7.19], [4.37, 5.01, 8.94], [4.37, 1.76, 8.93], [2.39, 5.01, 8.94], [2.39, 1.76, 8.93], [5.02, 3.38, 9.95], [4.97, 0.0, 9.81], [1.74, 3.38, 9.95], [1.8, 0.0, 9.82], [0.0, 0.0, 10.96], [6.76, 3.38, 11.07], [3.38, 0.0, 11.19], [3.38, 3.38, 11.25], [0.0, 5.09, 12.25], [0.0, 1.68, 12.25], [3.38, 5.08, 12.36], [3.38, 1.68, 12.36], [1.69, 1.69, 13.5], [1.69, 5.07, 13.5], [5.07, 1.69, 13.5], [5.07, 5.07, 13.5], [1.69, 0.0, 14.69], [1.69, 3.38, 14.69], [5.07, 0.0, 14.69], [5.07, 3.38, 14.69], [3.38, 3.38, 15.89], [3.38, 0.0, 15.89], [0.0, 3.38, 15.89], [0.0, 0.0, 15.89], [3.38, 1.69, 17.08], [3.38, 5.07, 17.08], [0.0, 1.69, 17.08], [0.0, 5.07, 17.08], [5.07, 5.07, 18.28], [5.07, 1.69, 18.28], [1.69, 5.07, 18.28], [1.69, 1.69, 18.28], [5.07, 3.38, 19.47], [5.07, 0.0, 19.47], [1.69, 3.38, 19.47], [1.69, 0.0, 19.47], [0.0, 0.0, 20.67], [0.0, 3.38, 20.67], [3.38, 0.0, 20.67], [3.38, 3.38, 20.67], [0.0, 5.07, 21.86], [0.0, 1.69, 21.86], [3.38, 5.07, 21.86], [3.38, 1.69, 21.86], [1.69, 1.69, 23.06], [1.69, 5.07, 23.06], [5.07, 1.69, 23.06], [5.07, 5.07, 23.06], [1.69, 0.0, 24.25], [1.69, 3.38, 24.25], [5.07, 0.0, 24.25], [5.07, 3.38, 24.25], [3.38, 3.38, 25.45], [3.38, 0.0, 25.45], [0.0, 3.38, 25.45], [0.0, 0.0, 25.45], [3.38, 1.69, 26.7], [3.38, 5.07, 26.59], [6.76, 1.69, 26.65], [6.76, 5.07, 26.62], [5.03, 5.07, 27.76], [5.13, 1.69, 27.9], [1.72, 5.07, 27.76], [1.63, 1.69, 27.9], [5.08, 3.45, 29.03], [5.08, 6.69, 29.03], [1.68, 3.45, 29.03], [1.68, 6.69, 29.03], [6.76, 5.99, 30.09], [6.76, 4.15, 30.09], [3.38, 6.73, 30.19], [3.38, 3.41, 30.19], [3.38, 5.07, 31.4], [3.37, 1.69, 31.32], [3.38, 1.69, 43.21], [4.87, 6.76, 41.91], [1.88, 6.76, 41.91], [6.76, 5.07, 41.32], [3.38, 6.75, 40.0], [5.11, 5.07, 39.2], [1.65, 5.07, 39.2], [6.76, 6.76, 38.18], [3.39, 1.69, 37.2], [5.06, 6.75, 36.2], [1.7, 0.02, 36.2], [0.01, 5.07, 35.26], [3.37, 0.01, 34.23], [5.08, 1.68, 33.27], [1.67, 1.7, 33.27], [6.76, 6.7, 32.1], [3.38, 5.07, 43.21], [4.87, 3.38, 41.91], [1.88, 3.38, 41.91], [6.76, 1.69, 41.32], [3.38, 3.37, 40.0], [5.11, 1.68, 39.2], [1.65, 1.69, 39.2], [6.76, 3.38, 38.18], [3.37, 5.07, 37.19], [5.06, 3.38, 36.2], [1.7, 3.36, 36.2], [6.75, 1.69, 35.2], [3.38, 3.36, 34.24], [5.09, 5.07, 33.36], [1.67, 5.06, 33.35], [6.75, 3.44, 32.1]], "relaxed_positions_A": [[3.38, 2.13, 7.19], [3.38, 4.65, 7.19], [4.37, 5.01, 8.94], [4.37, 1.76, 8.93], [2.39, 5.01, 8.94], [2.39, 1.76, 8.93], [5.02, 3.38, 9.95], [4.97, 0.0, 9.81], [1.74, 3.38, 9.95], [1.8, 0.0, 9.82], [0.0, 0.0, 10.96], [6.76, 3.38, 11.07], [3.38, 0.0, 11.19], [3.38, 3.38, 11.25], [0.0, 5.09, 12.25], [0.0, 1.68, 12.25], [3.38, 5.08, 12.36], [3.38, 1.68, 12.36], [1.69, 1.69, 13.5], [1.69, 5.07, 13.5], [5.07, 1.69, 13.5], [5.07, 5.07, 13.5], [1.69, 0.0, 14.69], [1.69, 3.38, 14.69], [5.07, 0.0, 14.69], [5.07, 3.38, 14.69], [3.38, 3.38, 15.89], [3.38, 0.0, 15.89], [0.0, 3.38, 15.89], [0.0, 0.0, 15.89], [3.38, 1.69, 17.08], [3.38, 5.07, 17.08], [0.0, 1.69, 17.08], [0.0, 5.07, 17.08], [5.07, 5.07, 18.28], [5.07, 1.69, 18.28], [1.69, 5.07, 18.28], [1.69, 1.69, 18.28], [5.07, 3.38, 19.47], [5.07, 0.0, 19.47], [1.69, 3.38, 19.47], [1.69, 0.0, 19.47], [0.0, 0.0, 20.67], [0.0, 3.38, 20.67], [3.38, 0.0, 20.67], [3.38, 3.38, 20.67], [0.0, 5.07, 21.86], [0.0, 1.69, 21.86], [3.38, 5.07, 21.86], [3.38, 1.69, 21.86], [1.69, 1.69, 23.06], [1.69, 5.07, 23.06], [5.07, 1.69, 23.06], [5.07, 5.07, 23.06], [1.69, 0.0, 24.25], [1.69, 3.38, 24.25], [5.07, 0.0, 24.25], [5.07, 3.38, 24.25], [3.38, 3.38, 25.45], [3.38, 0.0, 25.45], [0.0, 3.38, 25.45], [0.0, 0.0, 25.45], [3.38, 1.69, 26.7], [3.38, 5.07, 26.6], [6.76, 1.69, 26.65], [6.76, 5.07, 26.62], [5.04, 5.07, 27.77], [5.12, 1.69, 27.9], [1.72, 5.07, 27.77], [1.64, 1.69, 27.9], [5.09, 3.44, 29.04], [5.09, 6.7, 29.04], [1.67, 3.44, 29.04], [1.67, 6.7, 29.04], [6.76, 5.98, 30.1], [6.76, 4.16, 30.1], [3.38, 6.73, 30.2], [3.38, 3.41, 30.19], [3.38, 5.07, 31.4], [3.38, 1.69, 31.33], [3.38, 1.69, 43.25], [4.87, 6.76, 41.95], [1.88, 6.76, 41.95], [6.76, 5.07, 41.36], [3.38, 6.76, 40.05], [5.11, 5.07, 39.24], [1.65, 5.07, 39.24], [6.76, 6.76, 38.22], [3.38, 1.69, 37.22], [5.06, 6.76, 36.17], [1.69, 0.01, 36.17], [-0.0, 5.07, 35.27], [3.38, 0.01, 34.25], [5.1, 1.69, 33.28], [1.66, 1.69, 33.28], [6.76, 6.71, 32.12], [3.38, 5.07, 43.25], [4.87, 3.38, 41.95], [1.88, 3.38, 41.95], [6.76, 1.69, 41.36], [3.38, 3.38, 40.05], [5.11, 1.69, 39.24], [1.65, 1.69, 39.24], [6.76, 3.38, 38.22], [3.38, 5.07, 37.22], [5.07, 3.38, 36.17], [1.69, 3.37, 36.16], [6.76, 1.69, 35.22], [3.38, 3.37, 34.25], [5.09, 5.07, 33.37], [1.66, 5.07, 33.37], [6.76, 3.43, 32.12]], "largest_force_eV_per_A": 0.014}, "notes_on_the_results": {"warnings": ["Alone, the slab of BAs has states deep in its gap, as a face that isn't fully reconstructed does. Its bare levels, the dipole and the work may therefore be far from a real surface's, and so may the line-up where the crystals hardly bond.", "The Fermi level has reached r²SCAN's own valence band, whose carriers hold it back, so the barriers are less sure. The edges are read just behind the relaxed atoms.", "The calculated cell of TiSe differs in shape from its measured one by over 5%, so the fit and the strains may not be the real crystal's."]}, "run_times": ["structure search with the learned potential PET-MAD and D3 (112 atoms): 423 s on 16 vCPUs (AMD EPYC).", "r²SCAN+rVV10 potentials and edges of a bulk crystal in our DFT code (2 atoms): 4 s on 16 vCPUs (AMD EPYC).", "HSE06 band edges of a bulk crystal in our DFT code (2 atoms): 8 s on 16 vCPUs (Intel Xeon).", "r²SCAN+rVV10 relaxation of a slab in our DFT code, 3 runs (32 to 112 atoms): 66 to 760 s each on 16 vCPUs (AMD EPYC, Intel Xeon).", "r²SCAN+rVV10 single point of a slab in our DFT code, 3 runs (32 to 112 atoms): 39 to 693 s each on 16 vCPUs (Intel Xeon)."]}